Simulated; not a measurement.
{"formula": "Cu2MnGeTe2S2", "space_group": "C2", "property": "magnetic ordering temperature, exchange couplings and magnons", "method": {"name": "r²SCAN fit to collinear orders' energies, with a classical Monte Carlo", "program": "The DFT code and UppASD 6.0.2", "known_error": "On insulators in our tests, it came within a quarter of the measured ordering temperature for 8 of 17, and was mostly too high."}, "notes": ["These values belong to the calculated collinear order, which may well not be the real one, and another order would have others.", "The couplings are from the energies of collinear orders, with the relaxed crystal held. 16 runs were made, in cells of up to 32 atoms. The k-meshes have 24 to 64 points.", "The Curie–Weiss temperature is much rougher than an ordering temperature, and can have the wrong sign where couplings compete.", "A coupling's neighbours are the number of such pairs that an atom of its first site has, on average.", "With the same couplings, quantum spins S would have mean-field and Curie–Weiss temperatures (S + 1)/S times as large as these classical ones.", "For Cr, Mn, Fe and Ni, r²SCAN's couplings are about 1.2 to 2.2 times too strong (judging by Alaei et al., arXiv:2504.15764). Classical spins order too low, which partly hides that in the temperature.", "The values leave out spin–orbit coupling.", "The remaining notes are on the crystal's structure and ground state.", "r²SCAN can choose the wrong magnetic order, or give one to a crystal that really has none."], "caution": "Some of these results are doubtful; see the notes after them.", "structure": {"cell": {"a": 12.451, "b": 5.735, "c": 5.756, "beta": 116.05}, "sites": [["Cu", "4c", 0.2496, 0, 0.3016], ["Mn", "2a", 0, 0.5437, 0], ["Ge", "2b", 0, 0.9681, 0.5], ["Te", "4c", 0.1365, 0.237, 0.8784], ["S", "4c", 0.1272, 0.7549, 0.3899]], "relaxed_in": "r²SCAN", "starting_structure": "a calculated one from the Open Quantum Materials Database"}, "values": {"neel_temperature_K": null, "mean_field_temperature_K": null, "curie_weiss_temperature_K": -66, "model_keeps_the_order": null, "magnon_bandwidth_meV": null, "mean_spins_with_what_they_induce_μB": {"Mn": 5.0}, "chief_couplings": [{"pair": "Mn–Mn", "distance_Å": 5.74, "neighbours": 2, "spins": "opposed", "J_meV": -1.04}, {"pair": "Mn–Mn", "distance_Å": 5.76, "neighbours": 2, "spins": "parallel", "J_meV": -0.67}, {"pair": "Mn–Mn", "distance_Å": 6.85, "neighbours": 4, "spins": "half opposed", "J_meV": -0.74}, {"pair": "Mn–Mn", "distance_Å": 6.97, "neighbours": 4, "spins": "half opposed", "J_meV": -0.87}, {"pair": "Mn–Mn", "distance_Å": 8.13, "neighbours": 4, "spins": "opposed", "J_meV": -1.82}]}, "ground_state": {"method": "r²SCAN", "program": "dft", "energy_above_hull_meV_per_atom": 69, "magnetic_order": "antiferromagnetic"}, "notes_on_the_results": {"notes": ["They are fitted to E = −Σ J e·e over pairs of unit vectors, so a positive J favours parallel spins. There are 5 couplings, out to 8.1 Å, which take in those of longer bonds. The fit misses the energies by 0.40 meV per spin, where those energies span 13 meV per spin. So large a misfit could hide weak couplings that matter, so the results are rough.", "All of one atom's couplings add up to: Mn +8.03 meV. In such a sum each counts as positive where it favours this order. In the model, parallel spins lie 13 meV per spin above this order, with the structure held.", "Cooled in UppASD, the model ends in a spiral or canted state, 0.28 meV per spin below this order. That gain is 6.4% of the cooled state's energy. In that state the Mn–Mn pairs at 6.85 Å that are parallel in this order have a mean cosine of −0.14, and the Mn–Mn pairs at 6.97 Å that are parallel in this order have a mean cosine of −0.14. The gain is under twice what the fit misses its own energies by, so it doesn't show which state is really lower.", "In a classical Monte Carlo (UppASD) the cooled state orders at 21 K, against 33 K in mean field. Since that state isn't the collinear order that was calculated, neither of its temperatures is given as a value.", "The remaining notes are on the crystal's structure and ground state.", "Without a U, the gap in r²SCAN of a compound with moments on an open d shell can be several times too narrow."]}, "run_times": {"this_property": ["r²SCAN single point, 16 runs (spin-polarised): from 15 s (16 atoms, 64 k-points) to 60 s (32 atoms, 36 k-points) on 16 vCPUs (AMD EPYC), summing to 7.4 min.", "UppASD, classical Heisenberg Monte Carlo temperature scan with the model's ground state (2 spins and 16 couplings per cell, supercells of some thousands of spins): 48 s on 16 vCPUs (AMD EPYC).", "Together these used 2.2 vCPU-hours."]}}